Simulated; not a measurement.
{"formula": "Gd2FeCo2", "space_group": "Immm", "property": "plasma frequency and Fermi velocity", "method": {"name": "r²SCAN", "program": "The DFT code and BoltzTraP2 26.3.1", "known_error": "In our tests on 28 metals, its plasma frequencies missed the measured ones by 13% in the median and were mostly too high, most of all in the magnets Fe and FeSn, at 1.7 and 2.6 times the measured."}, "notes": ["BoltzTraP2 interpolated the bands from 369 irreducible k-points. The sums over the Fermi surface are at 300 K, without spin–orbit coupling. The plasma frequency is Drude's, unscreened. All electrons are taken to have one mean free path λ, which isn't calculated. Correlations that make electrons heavier are left out.", "These are the figures of the magnetic order that is given, and can change much with that order.", "The remaining notes are on the crystal's structure and ground state.", "r²SCAN puts the magnetic metals Cr, Fe and Co too low in energy beside many of their compounds, so one that has been made can seem unstable, most of all where that element is among its competing phases.", "r²SCAN can give a metal moments that are too large, or that the real one lacks, and can choose the wrong order."], "structure": {"cell": {"a": 3.967, "b": 5.234, "c": 8.88}, "sites": [["Gd", "4i", 0, 0, 0.3016], ["Fe", "2b", 0, 0.5, 0.5], ["Co", "4g", 0, 0.262, 0]], "relaxed_in": "r²SCAN", "starting_structure": "a calculated one from the Alexandria database"}, "values": {"plasma_frequency_eV": 3.58, "rms_fermi_velocity_1e5_m_per_s": 3.64, "resistivity_times_mean_free_path_1e-16_ohm_m2": 15.9, "lowest_plasma_frequency_eV": 2.88, "highest_plasma_frequency_eV": 3.9, "resistivity_times_mean_free_path_along_best_axis_1e-16_ohm_m2": 13.4, "resistivity_times_mean_free_path_along_worst_axis_1e-16_ohm_m2": 24.1, "spin_polarisation_of_current_percent": -25}, "ground_state": {"method": "r²SCAN", "program": "dft", "energy_above_hull_meV_per_atom": 63, "magnetic_order": "ferrimagnetic"}, "notes_on_the_results": {"notes": ["The plasma frequency is 3.90 eV along a, 3.88 along b and 2.88 along c, with a root mean square of 3.58.", "The resistivity times λ is 13.4 × 10⁻¹⁶ Ω m² along a, 13.9 along b and 24.1 along c, with a harmonic mean of 15.9.", "The mean plasma frequency is 2.20 eV for the majority spin and 2.83 eV for the minority spin, which add in squares. In these sums the two spins have 0.50 and 0.18 states per eV and atom, with root-mean-square velocities of 2.60 and 5.58 × 10⁵ m/s. With one relaxation time, the current's spin polarisation is 25%, in favour of the minority spin."]}, "run_times": {"this_property": ["r²SCAN single point with band energies, 3 runs (5 atoms, 1,080 k-points, spin-polarised): from 14 s (bands at 369 k-points) to 27 s (bands at 320 k-points) on 16 vCPUs (Intel Xeon), summing to 61 s.", "BoltzTraP2, band interpolation and Boltzmann transport, 2 runs (5 atoms, 9 bands): 6 s (130 irreducible k-points) and 11 s (369 irreducible k-points) on 4 vCPUs (AMD EPYC).", "Together these used 17 vCPU-minutes."]}}